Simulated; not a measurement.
{"formula": "Cs2CaYbP2", "space_group": "P-4m2", "property": "orbital make-up of the electronic states", "method": {"name": "r²SCAN+rVV10, with Löwdin's projections of the states", "program": "our DFT code", "known_error": "In our tests on 61 crystals, our DFT code and VASP agreed within 0.05 eV on a centre and 1 point on a share nine times in ten, but another choice of orbitals often changes a share by 10 to 60% of itself, and typically moves a centre by 0.1 eV, or by 0.3 for an early metal's d and 0.7 for a metal's p."}, "notes": ["Our DFT code projects the states on free atoms' orbitals, made orthogonal by Löwdin's method, and our own script averages over energy, so counts and shares are approximate.", "A shell's centre is the mean energy of the middle 80% of its filled states, over all its element's atoms, and its marks are the means around their 10% and 90% points. Its count includes its share of the bonds, so a formally empty shell has one too.", "Energies are from the Fermi level, and states are counted down to −12 eV, or −17 for Cs 5p, Yb 5d and P 3p. A shell may have gaps between its marks, so its centre is a mean and needn't be a level. Weight in a distant band can pull a mark far out, and the centre too.", "Densities of states are of both spins, and are converged to about 5%, except beside narrow peaks and in dips. Those at the Fermi level are averaged over about 0.1 eV, so beside a steep edge they take in its tail.", "The empty d shell of Cs isn't projected on, though those of Ca, Sr and Ba are. So the other atoms' figures take in part of that weight, and can read up to about a fifth higher than they would beside one of those three.", "The rest of the states lies in shells that aren't named, such as most elements' outer s, or in no orbital, as between the atoms. Most metals' empty p shells aren't projected on, so their neighbours' counts and shares take in part of that weight.", "The empty d shell of Ca is projected on for the shares, and not for the counts.", "The d shells of Ca and Yb are wide enough to take in part of the neighbours' states, so their weight in the filled states and at the Fermi level can be too high.", "These states are calculated without spin–orbit coupling, which would split Cs 5p and Yb 4f.", "The remaining notes are on the crystal's structure and ground state.", "r²SCAN binds trivalent Yb too weakly, by about 0.6 eV for each Yb atom beyond its usual error, and divalent YbCl₂ by 0.4, in our tests against measurement."], "caution": "The crystal's structure or ground state is in some doubt; see the notes after the results.", "structure": {"cell": {"a": 5.018, "c": 8.023}, "sites": [["Cs", "2g", 0, 0.5, 0.3772], ["Ca", "1a", 0, 0, 0], ["Yb", "1b", 0.5, 0.5, 0], ["P", "2g", 0, 0.5, 0.8286]], "relaxed_in": "r²SCAN+rVV10", "starting_structure": "a calculated one from the Open Quantum Materials Database"}, "values": {"filled_shells": {"Cs 5p": {"electrons_per_atom": 5.9, "centre_eV": -11.0, "lower_mark_eV": -11.5, "upper_mark_eV": -10.5}, "Yb 5d": {"electrons_per_atom": 1.7, "centre_eV": null, "lower_mark_eV": null, "upper_mark_eV": -2.1}, "Yb 4f": {"electrons_per_atom": 13.9, "centre_eV": -0.05, "lower_mark_eV": -0.1, "upper_mark_eV": 0.0}, "P 3p": {"electrons_per_atom": 4.5, "centre_eV": -2.44, "lower_mark_eV": -3.3, "upper_mark_eV": -2.1}}, "states_at_the_fermi_level_per_eV_per_atom": null, "mean_states_per_eV_per_atom_in_ranges_from_the_fermi_level": {"−1.5 to 0 eV": 1.56, "−0.3 to 0 eV": 7.78, "0 to 0.3 eV": 0.051, "0 to 1.5 eV": 0.57}, "shares_at_the_fermi_level_percent": {"Yb 4f": 98, "P 3p": 1, "the rest": 1}, "states_at_the_fermi_level_per_eV_per_atom_of_its_element": null}, "ground_state": {"method": "r²SCAN+rVV10", "program": "our DFT code", "energy_above_hull_meV_per_atom": 17, "magnetic_order": "none"}, "notes_on_the_results": {"notes": ["Part of Yb 5d lies far down, among the s bands, which pull its lower mark down to −10.3 eV, and can pull its centre too, which comes out at −4.26 eV, so neither is given as a value.", "No value is given for the states at the Fermi level, since the states vary too steeply with energy there for an average to describe them.", "Within 1.5 eV of the Fermi level the density of states, per eV and atom and averaged over about 0.1 eV, is highest (12.17) at −0.05 eV. It stays above half of that from −0.13 to +0.03 eV. Unaveraged, it is under 0.002, as in a gap or a very light band, from about −1.88 to −0.18 eV.", "The remaining notes are on the crystal's structure and ground state.", "r²SCAN puts ytterbium's filled 4f states too high, which often closes a gap. In that functional the crystal's electrons nearly fill whole bands, so the real one may well be a semiconductor."]}, "run_times": {"this_property": ["Our DFT code, r²SCAN+rVV10 single point with density of states, 2 runs (6 atoms, 245 k-points, 1,352-point k-mesh for the density of states): 14 to 28 s each on 16 vCPUs.", "Of these, the runs added for the analysis of the shells (methods run: r²SCAN+rVV10) used 3.7 vCPU-minutes.", "Of these, the runs added for the analysis of the Fermi level (methods run: r²SCAN+rVV10) used 7.5 vCPU-minutes.", "A calculation may also rest on runs that weren't added for it."]}}